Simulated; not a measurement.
{"formula": "NiGe(BO3)2", "space_group": "R-3", "property": "electric field gradients and quadrupole couplings", "method": {"name": "r²SCAN+U (U = 2.4 eV on Ni)", "program": "our DFT code", "known_error": "In our tests on 74 crystals, none a known magnet or with a U, 83 quadrupole couplings lay typically 10% from the measured ones, but small ones can be far off, and in four salts with nearly degenerate d orbitals Fe's Mössbauer splittings were mostly 1.6 to 3 times too large."}, "notes": ["The gradients are for atoms at rest. Vzz is the tensor's principal value of largest size. A coupling is the size of eQVzz/h, for the isotope's tabulated quadrupole moment Q (Stone, IAEA, INDC(NDS)-0833, 2021).", "The gradient at Ni is less sure than the known error says. In our repeats of gradients over 0.3 × 10²¹ V/m² that passed our other checks, our DFT code's and VASP's sizes differed by over a quarter at 17 of 48 sites of Ni and 12 of 44 of Ir, against 4% of all others.", "The gradients are those of the magnetic state, whose order, uneven filling of the orbitals or slight distortion can give a site a gradient or an asymmetry that the structure's symmetry forbids. Where it makes a site's atoms differ, the largest is given. An NQR line leaves out the hyperfine field of that order, which would split it.", "The remaining notes are on the crystal's structure and ground state.", "In our tests on oxides of divalent Mn or Ni, the gap in r²SCAN with a U was mostly too narrow, by up to 1.8 eV.", "r²SCAN+U can choose the wrong magnetic order, or give one to a crystal that really has none."], "caution": "The crystal's structure or ground state is in some doubt; see the notes after the results.", "values": {"sites": {"Ni": {"Vzz_1e21_V_per_m2": -0.61, "asymmetry": 0.0, "isotope": "61Ni", "quadrupole_coupling_size_MHz": 2.38, "highest_NQR_line_MHz": 1.19}, "Ge": {"Vzz_1e21_V_per_m2": -0.59, "asymmetry": 0.0, "isotope": "73Ge", "quadrupole_coupling_size_MHz": 2.82, "highest_NQR_line_MHz": 0.47}, "B": {"Vzz_1e21_V_per_m2": 2.84, "asymmetry": 0.0, "Vzz_axis": "along c", "isotope": "11B", "quadrupole_coupling_size_MHz": 2.79, "highest_NQR_line_MHz": 1.39}, "O": {"Vzz_1e21_V_per_m2": -9.73, "asymmetry": 0.6, "isotope": "17O", "quadrupole_coupling_size_MHz": 6.02, "highest_NQR_line_MHz": 1.7}}}, "structure": {"cell": {"a": 4.568, "c": 14.249}, "sites": [["Ni", "3a", 0, 0, 0], ["Ge", "3b", 0, 0, 0.5], ["B", "6c", 0, 0, 0.2433], ["O", "18f", 0.0209, 0.3111, 0.2447]], "relaxed_in": "r²SCAN+U (U = 2.4 eV on Ni)", "starting_structure": "a calculated one from the Open Quantum Materials Database"}, "ground_state": {"method": "r²SCAN+U", "program": "our DFT code", "energy_above_hull_meV_per_atom": 0, "magnetic_order": "ferromagnetic", "kind_of_order_is_decided_in_this_method": false}, "notes_on_the_results": {"notes": ["By Löwdin's projections, B's p orbital along the axis of Vzz holds 0.49 electrons, and the two across it 0.64 each on average. These counts move charge from anions to cations, so they compare only between sites with like neighbours, and to about 0.03 electron. In our tests an imbalance of under 0.2 electron followed the gradient poorly.", "The remaining notes are on the crystal's structure and ground state.", "The magnetic order is undecided, since the lowest states are too close to rank with confidence.", "The gap depends on the order: in r²SCAN+U and on the same k-points, another state, with opposed spins and no net moment, has a gap that is 0.15 eV wider."]}, "run_times": {"this_property": ["Our DFT code, r²SCAN+U single point with electric field gradients (10 atoms, 8×8×8 k-mesh, spin-polarised): 15 s on 16 vCPUs (AMD EPYC).", "Our DFT code, r²SCAN+U single point (10 atoms, 8×8×8 k-mesh, spin-polarised): 16 s on 16 vCPUs (AMD EPYC).", "Together these used 8.3 vCPU-minutes."]}}